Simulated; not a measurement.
{"formula": "C2H7N3S", "space_group": "P2_1/c", "property": "electric field gradients and quadrupole couplings", "method": {"name": "r²SCAN+rVV10", "program": "dft", "known_error": "In our tests on 74 crystals, 83 quadrupole couplings of various elements lay typically 10% from the measured ones, and within 25% four times in five, though small ones can be far off."}, "notes": ["The gradients are for atoms at rest. Vzz is the tensor's principal value of largest size. A coupling is the size of eQVzz/h, for the isotope's tabulated quadrupole moment Q (Stone, IAEA, INDC(NDS)-0833, 2021). A site's number counts its element's sites in the structure's order.", "Our tests had no ²H, and no ¹⁴N in a molecule. Where water or a CH₃, NH₃ or NH₄ group turns, a measured coupling is an average, and can be far smaller.", "The remaining notes are on the crystal's structure and ground state.", "In a crystal of molecules, the gap in r²SCAN+rVV10 was typically 35 to 45% narrower than by G₀W₀ in our tests."], "values": {"sites": {"C1": {"Vzz_1e21_V_per_m2": 3.49, "asymmetry": 0.24}, "C2": {"Vzz_1e21_V_per_m2": 2.59, "asymmetry": 0.45}, "H1": {"Vzz_1e21_V_per_m2": 2.72, "asymmetry": 0.07, "isotope": "2H", "quadrupole_coupling_size_MHz": 0.188, "highest_NQR_line_MHz": 0.144}, "H2": {"Vzz_1e21_V_per_m2": 3.2, "asymmetry": 0.18, "isotope": "2H", "quadrupole_coupling_size_MHz": 0.221, "highest_NQR_line_MHz": 0.176}, "H3": {"Vzz_1e21_V_per_m2": 2.73, "asymmetry": 0.06, "isotope": "2H", "quadrupole_coupling_size_MHz": 0.189, "highest_NQR_line_MHz": 0.145}, "H4": {"Vzz_1e21_V_per_m2": 2.7, "asymmetry": 0.07, "isotope": "2H", "quadrupole_coupling_size_MHz": 0.186, "highest_NQR_line_MHz": 0.143}, "H5": {"Vzz_1e21_V_per_m2": 3.36, "asymmetry": 0.16, "isotope": "2H", "quadrupole_coupling_size_MHz": 0.232, "highest_NQR_line_MHz": 0.183}, "H6": {"Vzz_1e21_V_per_m2": 3.47, "asymmetry": 0.13, "isotope": "2H", "quadrupole_coupling_size_MHz": 0.24, "highest_NQR_line_MHz": 0.188}, "H7": {"Vzz_1e21_V_per_m2": 3.41, "asymmetry": 0.17, "isotope": "2H", "quadrupole_coupling_size_MHz": 0.236, "highest_NQR_line_MHz": 0.187}, "N1": {"Vzz_1e21_V_per_m2": -12.0, "asymmetry": 0.74, "Vzz_axis": "at 64° to the line to its nearest atom, an H", "isotope": "14N", "quadrupole_coupling_size_MHz": 5.92, "highest_NQR_line_MHz": 5.54}, "N2": {"Vzz_1e21_V_per_m2": -11.4, "asymmetry": 0.39, "Vzz_axis": "at 86° to its shortest bond (to C)", "isotope": "14N", "quadrupole_coupling_size_MHz": 5.63, "highest_NQR_line_MHz": 4.76}, "N3": {"Vzz_1e21_V_per_m2": -7.19, "asymmetry": 0.38, "Vzz_axis": "at 88° to the line to its nearest atom, an H", "isotope": "14N", "quadrupole_coupling_size_MHz": 3.55, "highest_NQR_line_MHz": 3.0}, "S": {"Vzz_1e21_V_per_m2": 22.6, "asymmetry": 0.41, "isotope": "33S", "quadrupole_coupling_size_MHz": 37.9, "highest_NQR_line_MHz": 19.4}}}, "structure": {"cell": {"a": 8.546, "b": 5.867, "c": 11.735, "beta": 127.86}, "sites": [["C", "4e", 0.1394, 0.0578, 0.4254], ["C", "4e", 0.3047, 0.6415, 0.8388], ["H", "4e", -0.0166, 0.0388, 0.3786], ["H", "4e", 0.0394, 0.6275, 0.3974], ["H", "4e", 0.1597, 0.2096, 0.3829], ["H", "4e", 0.2283, 0.0736, 0.5428], ["H", "4e", 0.2675, 0.6498, 0.5504], ["H", "4e", 0.3548, 0.5181, 0.3732], ["H", "4e", 0.4533, 0.6487, 0.2955], ["N", "4e", 0.1853, 0.6464, 0.4404], ["N", "4e", 0.2028, 0.6429, 0.8918], ["N", "4e", 0.3806, 0.6606, 0.3383], ["S", "4e", 0.3295, 0.0993, 0.2687]], "relaxed_in": "r²SCAN+rVV10", "starting_structure": "a measured one from the Crystallography Open Database"}, "ground_state": {"method": "r²SCAN+rVV10", "program": "dft", "energy_above_hull_meV_per_atom": 158, "magnetic_order": "none"}, "notes_on_the_results": {"notes": ["By Löwdin's projections, N1's p orbital along the axis of Vzz holds 1.78 electrons, and the two across it 1.17 each on average; N2's p orbital along the axis of Vzz holds 1.59 electrons, and the two across it 1.11 each on average; N3's p orbital along the axis of Vzz holds 1.64 electrons, and the two across it 1.28 each on average. These counts move charge from anions to cations, so they compare only between sites with like neighbours, and to about 0.03 electron. In our tests such counts followed large changes of a gradient, but not always those of about 10%.", "The remaining notes are on the crystal's structure and ground state.", "Its volume ends 7% smaller than in the measured structure from which it began. The calculation leaves out thermal and zero-point expansion."]}, "run_times": {"this_property": ["r²SCAN+rVV10 single point with electric field gradients (52 atoms, 96 k-points): 14 s on 16 vCPUs (AMD EPYC).", "r²SCAN+rVV10 single point (52 atoms, 96 k-points): 26 s on 16 vCPUs (AMD EPYC).", "Together these used 11 vCPU-minutes."]}}